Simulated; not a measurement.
{"material": "P-3m1 PtTe₂(0001) on I4/mmm WSi₂(110)", "family": "joints between two conductors", "design": {"substrate": "WSi2", "film": "PtTe2", "fit": 1}, "method": "One abrupt interface between two stoichiometric slabs in vacuum, at 0 K, with the film strained to the substrate. Indices are on the axes of each space group's standard setting. Each crystal was relaxed beforehand in r²SCAN+rVV10 in VASP. The learned potential PET-MAD ranked its faces and endings, and with D3 chose the arrangement, and but for magnetic metals and some other magnets set the film's thinning and inner displacements and each slab's far face, which DFT holds as they are. r²SCAN+rVV10 in our DFT code (PAW, 480 eV, dipole correction) relaxed up to 6 Å on each side of the interface, and the same atoms of each slab alone, for up to three pairs of endings. The values are those of the pair with the highest work of separation less the cost of its two cuts, which is the potential's less what the bare slabs gain in DFT.", "check_against_measurements": {"summary": "The works were compared with published values for 30 pairs. The 6 pairs of solid elements, whose values rest on estimated surface energies, were 0.27 J/m² off (root mean square), but the 24 of a metal on a carbide, nitride or boride, mostly measured as liquid drops and then raised by 28% (the median by which the solid metals' calculated surface energies exceed their liquids' measured surface tensions), were 1.3 J/m² too high on average, and their differences hardly beat predicting none (1.15 against 1.26 J/m²). The work functions of 41 faces, nearly all of elements, were 0.31 eV off, and 0.11 eV too low on average. Works between other compounds, and the distance, are unchecked. About a fifth of the library was added after this comparison: most of its magnets, ordered alloys and semimetals, every crystal of over 24 atoms, and those with Pr, Nd or a noble gas.", "properties": {"work of separation": {"bar": "missed, with an error in a change of 1.18 J/m², against a bar of 0.45 and 1.44 for predicting no change", "least_change_taken_as_resolved": "1.45 J/m²"}, "contact potential": {"bar": "missed, with an error in a change of 0.41 eV, against a bar of 0.30 and 0.82 for predicting no change", "least_change_taken_as_resolved": "0.45 eV"}}}, "warnings": ["Nothing tests how far the two crystals would react in time, or whether this interface could be grown. Other faces, endings or oxygen contents can give very different values."], "substrate": {"formula": "WSi2", "space_group": "I4/mmm", "lattice_lengths_A": [3.204, 3.204, 7.795], "face": "(110)", "cells_in_the_ending": 1, "outer_planes_before_relaxing": "WSi₂, WSi₂ at 2.3 Å", "on_the_relaxed_bare_face": "each element's outermost atom lies at a depth of 0.0 Å for Si and 0.1 Å for W", "bare_work_function_eV": 4.3}, "film": {"formula": "PtTe2", "space_group": "P-3m1", "lattice_lengths_A": [4.042, 4.042, 5.304], "face": "(0001)", "cells_in_the_ending": 1, "outer_planes_before_relaxing": "Te, Pt at 1.4 Å, Te at 2.7 Å", "on_the_relaxed_bare_face": "each element's outermost atom lies at a depth of 0.0 Å for Te and 1.5 Å for Pt", "note": "The lattice lengths are the unstrained crystal's, and the bare levels the strained film's.", "bare_work_function_eV": 4.45}, "fit": "4 cells of PtTe₂(0001) on 3 of WSi₂(110), with [2-1-10] along [001], in 53.0 Å² and 90 atoms; the film is strained by −2.9% and −3.6% in the plane and +5.8% along its normal", "values": {"work_of_separation_J_per_m2": 1.26, "shortest_distance_across_A": 2.66, "contact_potential_eV": 0.15}, "standard_errors": {}, "definitions": {"work_of_separation_J_per_m2": "The energy to part the interface into two relaxed slabs, with the film still strained.", "shortest_distance_across_A": "The shortest distance between an atom of the substrate and one of the film.", "contact_potential_eV": "The film's work function less the substrate's, on the bare faces that join."}, "search": ["the learned potential PET-MAD, with D3's dispersion, relaxed 32 placings, and has a work of separation of 1.47 J/m² for this one", "WSi₂ ends, before relaxing and in one cell of its face, in WSi₂, WSi₂ at 2.3 Å", "PtTe₂ ends, before relaxing and in one cell of its face, in Te, Pt at 1.4 Å, Te at 2.7 Å"], "other_endings": [], "bonding": "shortest distance across 2.66 Å (Te–Si, the film's atom first); contacts within 1.17 times their covalent radii and 0.7 Å of both atoms' shortest: Te–Si 1.9 per nm² at 2.66 Å, Te–W 5.7 per nm² at 2.81–2.84 Å", "structure": {"cell_A": [[-6.739, 3.917, 0.0], [-0.045, -7.834, 0.0], [0.0, 0.0, 43.2]], "symbols": "W Si Si W Si Si W Si Si W Si Si W Si Si W Si Si W Si Si W Si Si W Si Si W Si Si W Si Si W Si Si W Si Si W Si Si W Si Si W Si Si W Si Si W Si Si Te Pt Te Te Pt Te Te Pt Te Te Pt Te Te Pt Te Te Pt Te Te Pt Te Te Pt Te Te Pt Te Te Pt Te Te Pt Te Te Pt Te", "substrate_atoms": 54, "positions_from_the_learned_potential_A": [[-1.14, -1.96, 7.68], [-3.41, -0.64, 7.52], [-5.6, 0.64, 7.52], [-4.51, 0.0, 9.88], [-6.75, 1.31, 9.81], [-2.26, -1.3, 9.8], [-1.14, -1.96, 12.08], [-3.39, -0.65, 12.08], [-5.62, 0.65, 12.08], [-4.51, 0.0, 14.33], [-0.02, -2.61, 14.33], [-2.26, -1.31, 14.32], [-1.14, -1.96, 16.54], [-3.39, -0.65, 16.59], [-5.62, 0.65, 16.6], [-2.24, -3.94, 18.78], [-0.03, -2.61, 18.81], [-2.3, -1.35, 18.84], [-3.41, -5.88, 7.68], [-5.69, -4.55, 7.52], [-1.14, -7.19, 7.52], [-6.78, -3.91, 9.88], [-2.29, -6.53, 9.81], [-4.54, -5.22, 9.8], [-3.37, 1.96, 12.08], [-5.62, 3.27, 12.08], [-1.11, 0.65, 12.08], [-0.0, -0.0, 14.33], [-2.3, -6.53, 14.32], [-4.49, 2.61, 14.32], [-3.41, -5.87, 16.54], [-5.63, 3.27, 16.59], [-1.12, 0.65, 16.6], [-4.51, 0.04, 18.78], [-2.3, -6.52, 18.82], [-4.52, -5.16, 18.83], [-5.64, -1.96, 7.68], [-1.18, -4.55, 7.52], [-3.37, -3.27, 7.52], [-2.28, -3.91, 9.88], [-4.52, -2.61, 9.81], [-6.77, -1.3, 9.8], [-5.65, -1.96, 12.08], [-1.16, -4.57, 12.08], [-3.39, -3.27, 12.08], [-2.28, -3.92, 14.33], [-4.53, -2.61, 14.32], [-6.76, -1.31, 14.33], [-5.64, -1.97, 16.54], [-1.15, -4.57, 16.61], [-3.4, -3.27, 16.6], [-0.03, -0.03, 18.78], [-4.54, -2.6, 18.93], [-6.7, -1.35, 18.86], [-5.63, 3.21, 35.68], [-0.02, -2.66, 34.22], [-1.13, -0.7, 32.79], [-5.61, 3.24, 29.99], [-6.75, 1.29, 28.55], [-1.12, -0.67, 27.11], [-5.65, 3.22, 24.38], [-6.74, 1.31, 22.85], [-0.9, -0.53, 21.41], [-2.26, 1.25, 35.68], [-3.39, -0.7, 34.22], [-4.5, 1.26, 32.79], [-2.24, 1.28, 29.99], [-3.38, -0.67, 28.55], [-4.49, 1.29, 27.11], [-2.23, 1.29, 24.4], [-3.31, -0.69, 22.97], [-4.48, 1.07, 21.41], [-5.65, -0.71, 35.68], [-0.04, -6.58, 34.22], [-1.16, -4.61, 32.79], [-5.64, -0.68, 29.99], [-6.77, -2.63, 28.55], [-1.14, -4.59, 27.11], [-5.64, -0.6, 24.38], [-6.76, -2.54, 22.98], [-1.34, -4.44, 21.42], [-2.28, -2.67, 35.68], [-3.41, -4.62, 34.22], [-4.53, -2.66, 32.79], [-2.27, -2.64, 29.99], [-3.4, -4.59, 28.55], [-4.51, -2.63, 27.11], [-2.22, -2.64, 24.39], [-3.45, -4.62, 22.98], [-4.51, -2.62, 21.63]], "relaxed_positions_A": [[-1.14, -1.96, 7.68], [-3.41, -0.64, 7.52], [-5.6, 0.64, 7.52], [-4.51, 0.0, 9.88], [-6.75, 1.31, 9.81], [-2.26, -1.3, 9.8], [-1.14, -1.96, 12.08], [-3.39, -0.65, 12.08], [-5.62, 0.65, 12.08], [-4.51, 0.0, 14.34], [-0.02, -2.61, 14.34], [-2.26, -1.31, 14.34], [-1.15, -1.96, 16.58], [-3.4, -0.64, 16.63], [-5.62, 0.66, 16.62], [-2.24, -3.93, 18.82], [-0.03, -2.61, 18.82], [-2.3, -1.36, 18.86], [-3.41, -5.88, 7.68], [-5.69, -4.55, 7.52], [-1.14, -7.19, 7.52], [-6.78, -3.91, 9.88], [-2.29, -6.53, 9.81], [-4.54, -5.22, 9.8], [-3.37, 1.96, 12.08], [-5.62, 3.27, 12.08], [-1.11, 0.65, 12.08], [-0.0, 0.0, 14.34], [-2.3, -6.52, 14.35], [-4.49, 2.61, 14.34], [-3.42, -5.86, 16.59], [-5.63, 3.27, 16.62], [-1.12, 0.65, 16.63], [-4.52, 0.06, 18.83], [-2.3, -6.51, 18.85], [-4.51, -5.15, 18.87], [-5.64, -1.96, 7.68], [-1.18, -4.55, 7.52], [-3.37, -3.27, 7.52], [-2.28, -3.91, 9.88], [-4.52, -2.61, 9.81], [-6.77, -1.3, 9.8], [-5.65, -1.96, 12.08], [-1.16, -4.57, 12.08], [-3.39, -3.27, 12.08], [-2.28, -3.92, 14.34], [-4.53, -2.61, 14.35], [-6.76, -1.31, 14.36], [-5.64, -1.96, 16.6], [-1.15, -4.57, 16.65], [-3.41, -3.26, 16.63], [-0.04, -0.04, 18.82], [-4.56, -2.59, 19.04], [-6.71, -1.35, 18.93], [-5.6, 3.16, 35.68], [0.01, -2.71, 34.22], [-1.11, -0.74, 32.79], [-5.59, 3.19, 29.99], [-6.72, 1.24, 28.55], [-1.09, -0.72, 27.11], [-5.6, 3.17, 24.42], [-6.72, 1.27, 22.91], [-0.87, -0.58, 21.44], [-2.23, 1.21, 35.68], [-3.36, -0.75, 34.22], [-4.48, 1.22, 32.79], [-2.22, 1.24, 29.99], [-3.35, -0.72, 28.55], [-4.46, 1.24, 27.11], [-2.19, 1.24, 24.42], [-3.29, -0.72, 23.02], [-4.47, 1.05, 21.46], [-5.62, -0.75, 35.68], [-0.02, -6.62, 34.22], [-1.13, -4.66, 32.79], [-5.61, -0.72, 29.99], [-6.74, -2.68, 28.55], [-1.12, -4.63, 27.11], [-5.61, -0.64, 24.43], [-6.72, -2.61, 23.04], [-1.27, -4.48, 21.44], [-2.25, -2.71, 35.68], [-3.39, -4.66, 34.22], [-4.5, -2.7, 32.79], [-2.24, -2.68, 29.99], [-3.38, -4.64, 28.55], [-4.49, -2.67, 27.11], [-2.19, -2.69, 24.41], [-3.39, -4.66, 23.01], [-4.47, -2.65, 21.7]], "largest_force_eV_per_A": 0.023}, "run_times": ["structure search with the learned potential PET-MAD and D3 (90 atoms): 83 s on 16 vCPUs (Intel Xeon).", "r²SCAN+rVV10 relaxation of a slab in our DFT code, 3 runs (36 to 90 atoms): 110 to 333 s each on 16 vCPUs (AMD EPYC).", "r²SCAN+rVV10 single point of a slab in our DFT code, 3 runs (36 to 90 atoms): 103 to 217 s each on 16 vCPUs (AMD EPYC)."]}